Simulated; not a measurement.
{"formula": "ZrB2", "space_group": "P6/mmm", "property": "surface energy and work function", "of": {"face": "(1 0 -1 1)", "termination": "B, with Zr at 0.36 Å beneath it as cut"}, "method": {"name": "r²SCAN on a slab", "program": "dft", "known_error": "In our r²SCAN tests, work functions were 0.2 eV too low on average and up to 0.7 (37 faces of 16 crystals), and five elements' mean surface energies within 21% of measurement; compounds' are untested."}, "notes": ["The surface stress is rough: in our test on one face of a metal, it went from 0.8 to 1.9 N/m with the mesh and the thickness.", "The slab is bare and stoichiometric. A learned potential (PET-OMat) chose its cut and starting positions, from which r²SCAN relaxed it. A reconstruction may have been missed, and no other thickness was tried."], "structure": {"cell": {"a": 3.168, "c": 3.551}, "sites": [["Zr", "1a", 0, 0, 0], ["B", "2d", "1/3", "2/3", 0.5]], "relaxed_in": "r²SCAN", "starting_structure": "a measured one from the Crystallography Open Database", "slab": {"atoms": 21, "thickness_A": 15.2, "surface_cell": {"a": 3.17, "b": 4.76, "gamma": 70.6}}}, "values": {"surface_energy_J_per_m2": 2.94, "work_function_eV": 4.09, "tensile_surface_stress_averaged_over_directions_N_per_m": 2.8, "outer_atoms_move_out_from_slab_middle_A": {"B": -0.14}}, "measured": ["Measured on ZrB2 (P6/mmm): work function 3.67 eV (extrapolated to 0 K; increases linearly with temperature, thermionic emission).", "Measured on ZrB2 (P6/mmm): work function 3.7 eV (probably effective work function, thermionic emission).", "Measured on ZrB2 (P6/mmm): work function 3.74 eV (298 K)."], "ground_state": {"method": "r²SCAN", "program": "dft", "energy_above_hull_meV_per_atom": 0, "magnetic_order": "none"}, "notes_on_the_results": {"notes": ["The cut breaks 42.2 Zr–B (2.55 Å), 21.1 Zr–Zr (3.17 to 3.55 Å) and 7.0 B–B (1.83 Å) bonds per nm², for the two new faces together."]}, "run_times": {"this_property": ["The learned potential PET-OMat, screening and relaxations of candidate slabs, 3 runs (at most 112 atoms): from 21 s (1 face) to 63 s (12 faces) on 16 vCPUs (AMD EPYC), summing to 1.8 min.", "r²SCAN relaxation in a fixed cell, 2 runs (cell with vacuum, 6 steps): 2.1 min (21 atoms, 144 k-points) and 2.6 min (36 atoms, 72 k-points) on 16 vCPUs (Intel Xeon).", "r²SCAN relaxation in a fixed cell (12 atoms, 144 k-points, cell with vacuum, 4 steps): 18 s on 4 vCPUs (AMD EPYC).", "r²SCAN single point, 2 runs (cell with vacuum): 29 s (21 atoms, 324 k-points) and 45 s (36 atoms, 144 k-points) on 16 vCPUs (Intel Xeon).", "r²SCAN single point, 4 runs: from 4 s (3 atoms, 6,156 k-points) to 70 s (3 atoms, 9,720 k-points) on 4 vCPUs, summing to 2.1 min.", "Together these used 2.2 vCPU-hours.", "These runs were for 3 cuts of its faces together."]}}